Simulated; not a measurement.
{"formula": "LiCuVO4", "space_group": "Imma", "property": "relaxed structure and formation energy", "method": {"name": "r²SCAN", "program": "dft", "known_error": "On oxides and halides in our tests, it missed measured formation enthalpies by 0.07 eV per atom and volumes by 1% on average. Its competing phases and elements may have used any of our builds. Put on one zero, their energies agreed within 0.13 meV per atom in nine of ten, but about one magnetic run in fifty ended in another state."}, "notes": ["A learned potential took the relaxation's first steps, and DFT finished it. No distortion of lower symmetry was looked for, except any that an order of spins or orbitals brings, so the crystal may be unstable against one.", "The hull is built from a list of measured and predicted phases of these elements, in the same method. Most of those were relaxed by a learned potential and then loosely by DFT, which in a few left the potential's cell as it was.", "In our tests the cohesive energies of 22 transition metals missed by 0.4 eV per atom on average, and a compound carries its elements' errors in proportion.", "A label such as O1 counts that element's sites, in the structure's order.", "The formation energy is relative to bcc Li, fcc Cu, bcc V and O₂ molecules.", "Its gap is called direct or indirect in the zone of the magnetic cell, which is twice as large as the crystal's primitive cell and folds its bands.", "r²SCAN can choose the wrong magnetic order, or give one to a crystal that really has none."], "caution": "Some of these results are doubtful; see the notes after them.", "structure": {"cell": {"a": 5.739, "b": 5.638, "c": 8.763}, "sites": [["Li", "4a", 0, 0, 0], ["Cu", "4c", 0.25, 0.25, 0.25], ["V", "4e", 0, 0.25, 0.6336], ["O", "8h", 0, 0.0134, 0.251], ["O", "8i", 0.2363, 0.25, 0.5231]], "relaxed_in": "r²SCAN", "before_relaxation": {"source": "a calculated one from the Materials Project", "space_group": "Imma", "cell": {"a": 5.752, "b": 6.209, "c": 8.719}, "sites": [["Li", "4a", 0, 0, 0], ["Cu", "4c", 0.25, 0.25, 0.25], ["V", "4e", 0, 0.25, 0.7104], ["O", "8h", 0, 0.0456, 0.2279], ["O", "8i", 0.2473, 0.25, 0.5965]]}}, "values": {"formation_energy_eV_per_atom": -2.03, "energy_above_hull_meV_per_atom": 5, "cohesive_energy_eV_per_atom": 5.1, "band_gap_eV": 1.08, "gap_is_direct": true, "least_direct_gap_eV": 1.08, "density_g_per_cm3": 4.34, "volume_Å3_per_atom": 10.13, "magnetic_order": "antiferromagnetic", "kind_of_order_is_decided_in_this_method": true, "net_moment_μB_per_formula_unit": 0.0, "dimensions_of_bonding": 3, "is_polar": false, "nearest_neighbours_Å": {"V–O": 1.67, "Cu–O": 1.96, "Li–O": 2.08}, "neighbours": {"Li": "6 O (4 at 2.08 and 2 at 2.20 Å) [LiO₆ octahedron, angles 86 to 94°]", "Cu": "6 O (4 at 1.96 and 2 at 2.39 Å) [CuO₆ octahedron, uneven bonds, angles 86 to 94°]", "V": "4 O (2 at 1.67 and 2 at 1.80 Å) [VO₄ tetrahedron]", "O1": "1 V at 1.80 Å, 2 Cu at 1.96 Å and 1 Li at 2.20 Å", "O2": "1 V at 1.67 Å, 2 Li at 2.08 Å and 1 Cu at 2.39 Å"}, "shortest_distances_of_other_pairs_Å": {"Li–Li": 2.82, "Cu–Cu": 2.87, "Li–Cu": 2.97, "Cu–V": 3.32, "Li–V": 3.4, "V–V": 3.52}, "lowest_mixture_of_other_formulas": [{"formula": "Cu2V2O7", "space_group": "C2/c", "share_of_atoms": 0.524, "formation_energy_eV_per_atom": -1.888, "structure_is_from": "the Materials Project"}, {"formula": "Li3VO4", "space_group": "Pmn2_1", "share_of_atoms": 0.381, "formation_energy_eV_per_atom": -2.554, "structure_is_from": "the Materials Project"}, {"formula": "CuO", "space_group": "C2/c", "share_of_atoms": 0.095, "formation_energy_eV_per_atom": -0.771, "structure_is_from": "the Materials Project"}], "energy_above_that_mixture_meV_per_atom": 5}, "measured": ["Measured at an unlisted temperature: a = 5.809 Å, b = 5.662 Å and c = 8.758 Å (Acta Crystallographica C 45, 1205, 1989; COD 1000251). The relaxed volume is 1.6% smaller. In the measured cell, the relaxed fractional coordinates put every atom within 0.03 Å of its measured place.", "The measured magnetic order of its Cu atoms is antiferromagnetic, in an incommensurate planar spiral, by neutron diffraction, at low temperature (quoted by Büttgen et al., arXiv:0912.4376, 2009).", "The measured ordered moment of its Cu atoms is 0.31 μB, by neutron diffraction, on a single crystal (quoted by Büttgen et al., arXiv:cond-mat/0701083, 2007).", "The measured Néel temperature of its Cu atoms is about 2.3 K, by magnetic susceptibility, on a single crystal (Krug von Nidda et al., arXiv:cond-mat/0201403, 2002).", "The measured direction of the moments is in the plane perpendicular to the 8.76 Å axis, the moments forming a planar spiral, at 0.6 K, by nuclear magnetic resonance, on a single crystal (Büttgen et al., arXiv:cond-mat/0701083, 2007).", "The measured static permittivity is about 7.4, along a, at 2 K and below, from quasi-static polarisation loops, on a single crystal (Grams et al., Scientific Reports, 2019). In this crystal's measurements, a, b and c should be those of about 5.66, 5.81 and 8.76 Å. They haven't been renamed to suit the calculated cell, which may name its axes otherwise, as may the papers.", "The measured spontaneous polarisation is about 0.003 μC/cm², along a, in the spin-spiral phase, below 2.5 K, by pyrocurrent measurement, on a single crystal (Ruff et al., arXiv:1812.07822, 2018). In this crystal's measurements, a, b and c should be those of about 5.66, 5.81 and 8.76 Å. They haven't been renamed to suit the calculated cell, which may name its axes otherwise, as may the papers.", "A real order can be non-collinear, or repeat over a longer distance than any of the few arrangements that are calculated.", "An ordered moment that is measured by neutrons includes the orbital part, and in an antiferromagnet is lowered by zero-point fluctuations of the spins, while a calculated one is the spin within a sphere.", "Measured: optical gap 2.15 eV (single crystal, along b, ellipsometry on cooling).", "Measured: saturation moment per atom 0.1643 μB (single crystal, in a saturating field, along c, 1.3 K, pulsed-field magnetisation).", "Measured: volume 10.29 Å³/atom (diffraction).", "Measured: volume 10.26 Å³/atom (diffraction)."], "notes_on_the_results": {"notes": ["The crystal's relaxation moved far from the starting structure.", "Through its 6 O, Li shares edges with 2 Li and 4 Cu, and corners with 6 V. Through its 6 O, Cu shares edges with 4 Li and 2 Cu, and corners with 6 V. Through its 4 O, V shares corners with 6 Li and 6 Cu.", "Learned potentials relaxed some other structures of this formula and put them higher, and DFT didn't calculate them, so one may still be lower. Of those with another symmetry than this one, the nearest is in space group Cmcm, and is estimated to lie about 20 meV per atom higher.", "The relaxed crystal is itself among the listed phases, one from the Materials Project, and the Materials Project or the COD lists a sample in its space group.", "Without a U, the gap in r²SCAN of a compound with moments on an open d shell can be several times too narrow."]}, "run_times": {"relaxation_and_ground_state": ["The learned potential PET-OMat, first guess at the structure, which DFT may not use (14 atoms): 12 s on 4 vCPUs (AMD EPYC).", "r²SCAN single point, 6 runs (14 atoms): from 8 s (5×5×5 k-mesh, light settings) to 16 s (192 k-points, spin-polarised, light settings) on 4 vCPUs (AMD EPYC), summing to 73 s.", "r²SCAN single point, 15 runs (spin-polarised): from 9 s (14 atoms, 192 k-points, light settings) to 51 s (28 atoms, 192 k-points) on 16 vCPUs (AMD EPYC), summing to 4.4 min.", "r²SCAN relaxation, 2 runs (14 atoms, 5×5×5 k-mesh, spin-polarised): 8 s (2 steps) and 18 s (11 steps) on 16 vCPUs (AMD EPYC).", "r²SCAN single point with band energies, 2 runs (28 atoms, 192 k-points, spin-polarised): 53 s (bands at 25 k-points) and 61 s (bands at 80 k-points) on 16 vCPUs (AMD EPYC).", "Together these used 1.9 vCPU-hours."]}}